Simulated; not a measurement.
{"formula": "Hf3TiCu2", "space_group": "P4mm", "property": "plasma frequency and Fermi velocity", "method": {"name": "r²SCAN", "program": "The DFT code and BoltzTraP2 26.3.1", "known_error": "In our tests on 28 metals, its plasma frequencies missed the measured ones by 13% in the median and were mostly too high, most of all in the magnets Fe and FeSn, at 1.7 and 2.6 times the measured."}, "notes": ["BoltzTraP2 interpolated the bands from 1160 irreducible k-points. The sums over the Fermi surface are at 300 K, without spin–orbit coupling. The plasma frequency is Drude's, unscreened. All electrons are taken to have one mean free path λ, which isn't calculated. Correlations that make electrons heavier are left out."], "values": {"plasma_frequency_eV": 3.22, "rms_fermi_velocity_1e5_m_per_s": 3.73, "resistivity_times_mean_free_path_1e-16_ohm_m2": 19.2, "lowest_plasma_frequency_eV": 2.51, "highest_plasma_frequency_eV": 3.53, "resistivity_times_mean_free_path_along_best_axis_1e-16_ohm_m2": 15.8, "resistivity_times_mean_free_path_along_worst_axis_1e-16_ohm_m2": 33.6}, "structure": {"cell": {"a": 3.114, "c": 10.943}, "sites": [["Hf", "1a", 0, 0, 0], ["Hf", "1a", 0, 0, 0.3231], ["Hf", "1b", 0.5, 0.5, 0.5181], ["Ti", "1b", 0.5, 0.5, 0.8235], ["Cu", "1a", 0, 0, 0.6868], ["Cu", "1b", 0.5, 0.5, 0.1611]], "relaxed_in": "r²SCAN", "starting_structure": "a calculated one from the Open Quantum Materials Database"}, "ground_state": {"method": "r²SCAN", "program": "dft", "energy_above_hull_meV_per_atom": 13, "magnetic_order": "none"}, "notes_on_the_results": {"notes": ["The plasma frequency is 3.53 eV in the ab plane and 2.51 along c, with a root mean square of 3.22. On their own k-mesh, these sums have 0.51 states per eV and atom at the Fermi level.", "The resistivity times λ is 15.8 × 10⁻¹⁶ Ω m² in the ab plane and 33.6 along c, with a harmonic mean of 19.2."]}, "run_times": {"this_property": ["r²SCAN single point with band energies, 5 runs (6 atoms, 400 k-points): from 21 s (bands at 84 k-points) to 77 s (bands at 320 k-points) on 4 vCPUs (AMD EPYC), summing to 3.5 min.", "r²SCAN single point with band energies, 2 runs (6 atoms, 400 k-points): 17 s (bands at 462 k-points) and 37 s (bands at 1,160 k-points) on 16 vCPUs (AMD EPYC).", "BoltzTraP2, band interpolation and Boltzmann transport, 4 runs (6 atoms, 6 bands): from 4 s (84 irreducible k-points) to 11 s (1,160 irreducible k-points) on 4 vCPUs (AMD EPYC), summing to 23 s.", "Together these used 30 vCPU-minutes."]}}